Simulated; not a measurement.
{"formula": "FeVSe3", "space_group": "P2_1", "property": "band gap", "method": {"name": "HSE06, without phonons or spin–orbit coupling", "program": "dft", "known_error": "In our tests on 44 magnetic insulators of 3d metals, HSE06 missed the measured gap, mostly an edge of absorption, by 0.7 eV on average, and was usually too wide."}, "notes": ["Whether the gap is direct is judged in the zone of the magnetic cell, which is twice as large as the crystal's primitive cell and folds its bands.", "HSE06 can open a false gap in a magnetic chalcogenide, pnictide or intermetallic compound of V, Cr, Fe, Co or Ni that is really a metal, or make a real gap far too wide: in one of our tests three times the measured one.", "The remaining notes are on the crystal's structure and ground state.", "r²SCAN's large moments can open a gap in a chalcogenide or pnictide of Fe, Co or Ni that is really a metal, as FeSe is, though a real gap may also be over twice as wide.", "r²SCAN+rVV10 can choose the wrong magnetic order, or give one to a crystal that really has none."], "structure": {"cell": {"a": 3.679, "b": 5.993, "c": 9.835, "beta": 99.27}, "sites": [["Fe", "2a", 0.1072, 0, 0.2372], ["V", "2a", 0.3094, 0.8736, 0.6708], ["Se", "2a", 0.1247, 0.6095, 0.2279], ["Se", "2a", 0.2433, 0.1615, 0.4585], ["Se", "2a", 0.4442, 0.6446, 0.885]], "relaxed_in": "r²SCAN+rVV10", "starting_structure": "a calculated one from the Alexandria database"}, "values": {"band_gap_eV": 1.48, "gap_type": "indirect", "least_direct_gap_eV": 1.54}, "ground_state": {"method": "r²SCAN+rVV10", "program": "dft", "energy_above_hull_meV_per_atom": 71, "band_gap_eV": 0.45, "magnetic_order": "antiferromagnetic"}, "notes_on_the_results": {"notes": ["The remaining notes are on the crystal's structure and ground state.", "The crystal's relaxation began in space group Ama2 with 10 atoms in the primitive cell, and didn't keep that symmetry."]}, "run_times": {"this_property": ["HSE06 single point with band energies, 2 runs (20 atoms, 18 k-points, spin-polarised): 5.4 min (bands at 1 k-point) and 27 min (bands at 12 k-points) on 16 vCPUs (Intel Xeon).", "PBEsol+U single point (20 atoms, 8 k-points, spin-polarised): 22 s on 4 vCPUs (Intel Xeon).", "PBEsol+U single point (20 atoms, 8 k-points, spin-polarised): 25 s on 16 vCPUs (Intel Xeon).", "PBEsol+U search for the lowest filling of the orbitals (20 atoms, 8 k-points, spin-polarised, light settings): 3.5 min on 4 vCPUs (Intel Xeon).", "HSE06 single point with band energies (20 atoms, 18 k-points, bands at 12 k-points, spin-polarised): 64 min on 16 vCPUs (Intel Xeon).", "Together these used 26 vCPU-hours."]}}